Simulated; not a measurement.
{"formula": "WN", "space_group": "Pm-3m", "property": "phonon spectrum", "method": {"name": "harmonic phonons by finite displacements in r²SCAN", "program": "The DFT code for the forces and phonopy 4.13 for the interpolation, with our own scripts for the force constants and sums", "known_error": "In our tests on crystals that r²SCAN makes metals without moments, the entropy at 298 K was typically 2% from the measured one and at worst 13% too low (13 crystals), the highest optical frequency at Γ, without any longitudinal shift, typically 4% and at worst 14% (14), and the zone's boundary wasn't tested."}, "notes": ["The force constants are from frozen waves at 5 distinct wavevectors, on a superlattice that is at least 11 Å across.", "The electrons are smeared by 0.15 eV, which weakens any anomaly that comes from the Fermi surface.", "The sums over the modes are given whether or not the crystal survives to each temperature, and leave out anharmonicity, thermal expansion and the electrons' part.", "The k-points can move a metal's low modes far: in our tests a denser mesh raised one by half in one metal, and made a large imaginary one real in another.", "An instability that the Fermi surface causes between the calculated wavevectors could be missed, as could a weak one to a uniform strain.", "The Debye temperature is that of a Debye spectrum with the same mean frequency, and can lie far from the usual one, which rests on the sound waves.", "The dispersion's lines are in the reciprocal axes of the conventional cell, and run from Γ up to the wave that doubles the primitive cell. A point with * is interpolated, which is least sure for the lowest branches, and can make a real mode imaginary.", "The values leave out spin–orbit coupling."], "structure": {"cell": {"a": 4.101}, "sites": [["W", "3c", 0, 0.5, 0.5], ["N", "3d", 0.5, 0, 0]], "relaxed_in": "r²SCAN", "starting_structure": "a calculated one from the Open Quantum Materials Database"}, "values": {"has_imaginary_modes": false, "highest_frequency_cm-1": 819, "optical_frequencies_at_gamma_cm-1": [122, 122, 122, 139, 139, 139, 392, 392, 392, 543, 543, 543, 594, 594, 594], "frequencies_at_zone_boundary_cm-1": {"R": [63, 63, 63, 144, 150, 150, 238, 238, 238, 379, 379, 515, 672, 672, 672, 809, 809, 809], "X": [87, 87, 124, 124, 129, 129, 164, 175, 193, 394, 418, 418, 555, 555, 597, 597, 755, 767], "M": [91, 126, 126, 137, 160, 160, 190, 190, 220, 381, 432, 475, 573, 573, 687, 753, 753, 819]}, "dispersion_cm-1": {"(ζ, 0, 0)": {"ζ = 0": [0, 0, 0, 122, 122, 122, 139, 139, 139, 392, 392, 392, 543, 543, 543, 594, 594, 594], "ζ = 1/8*": [39, 39, 72, 122, 122, 133, 137, 137, 145, 397, 397, 400, 548, 548, 577, 594, 594, 622], "ζ = 1/4*": [70, 70, 120, 120, 124, 134, 134, 159, 159, 402, 406, 406, 557, 557, 594, 594, 661, 682], "ζ = 3/8*": [85, 85, 119, 119, 132, 132, 154, 170, 183, 397, 415, 415, 557, 557, 595, 595, 735, 737], "ζ = 1/2": [87, 87, 124, 124, 129, 129, 164, 175, 193, 394, 418, 418, 555, 555, 597, 597, 755, 767]}, "(ζ, ζ, 0)": {"ζ = 0": [0, 0, 0, 122, 122, 122, 139, 139, 139, 392, 392, 392, 543, 543, 543, 594, 594, 594], "ζ = 1/8*": [55, 62, 94, 124, 130, 134, 135, 140, 148, 392, 401, 414, 554, 571, 592, 594, 620, 626], "ζ = 1/4*": [96, 98, 128, 135, 141, 143, 152, 157, 180, 385, 417, 445, 571, 589, 628, 680, 681, 711], "ζ = 3/8*": [100, 118, 126, 139, 152, 156, 177, 179, 212, 380, 428, 466, 575, 579, 671, 734, 735, 791], "ζ = 1/2": [91, 126, 126, 137, 160, 160, 190, 190, 220, 381, 432, 475, 573, 573, 687, 753, 753, 819]}, "(ζ, ζ, ζ)": {"ζ = 0": [0, 0, 0, 122, 122, 122, 139, 139, 139, 392, 392, 392, 543, 543, 543, 594, 594, 594], "ζ = 1/8*": [71, 71, 112, 130, 133, 133, 135, 147, 147, 396, 396, 428, 575, 575, 607, 613, 628, 628], "ζ = 1/4": [97, 97, 118, 141, 146, 146, 183, 183, 190, 395, 395, 476, 630, 630, 648, 711, 711, 726], "ζ = 3/8*": [82, 82, 87, 146, 151, 151, 221, 221, 228, 386, 386, 506, 663, 663, 668, 783, 783, 793], "ζ = 1/2": [63, 63, 63, 144, 150, 150, 238, 238, 238, 379, 379, 515, 672, 672, 672, 809, 809, 809]}}, "density_of_states": {"bin_width_cm-1": 50, "percent_of_modes": [0, 7, 24, 13, 5, 0, 0, 7, 6, 3, 1, 7, 8, 6, 5, 6, 1]}, "mean_frequency_cm-1": 364, "mean_frequency_by_element_cm-1": {"W": 147, "N": 582}, "debye_temperature_of_the_mean_frequency_K": 699, "widest_gap_cm-1": 141, "branch_groups": [{"branches": 9, "range_cm-1": [0, 238], "kinetic_energy_percent": {"W": 99}}, {"branches": 3, "range_cm-1": [379, 515], "kinetic_energy_percent": {"N": 99}}, {"branches": 6, "range_cm-1": [543, 819], "kinetic_energy_percent": {"N": 99}}], "zero_point_energy_meV_per_atom": 67.8, "vibrational_free_energy_meV_per_atom": {"50 K": 68, "100 K": 66, "200 K": 55, "298 K": 37, "600 K": -55, "1000 K": -231}, "vibrational_entropy_J_per_K_mol_atoms": {"50 K": 1.5, "100 K": 6.1, "200 K": 14.5, "298 K": 21.2, "600 K": 36.0, "1000 K": 48.0}, "isochoric_heat_capacity_J_per_K_mol_atoms": {"50 K": 4.0, "100 K": 9.3, "200 K": 15.1, "298 K": 18.7, "600 K": 22.9, "1000 K": 24.2}, "isochoric_specific_heat_at_298_K_J_per_g_K": 0.189, "mean_on_site_force_constant_N_per_m": {"W": 271, "N": 296}, "rms_displacement_along_one_axis_at_298_K_Å": {"W": 0.05, "N": 0.056}, "rms_displacement_along_one_axis_at_0_K_Å": {"W": 0.026, "N": 0.048}}, "ground_state": {"method": "r²SCAN", "program": "dft", "energy_above_hull_meV_per_atom": 0, "magnetic_order": "none"}, "notes_on_the_results": {"notes": ["The zone's boundary is listed only where a wave doubles the cell. The softest mode there has 100% of its kinetic energy on W. W moves furthest."]}, "run_times": {"this_property": ["r²SCAN single point (6 atoms, 12×12×12 k-mesh): 10 s on 4 vCPUs (AMD EPYC).", "r²SCAN single point, 12 runs: from 14 s (6 atoms, 12×12×12 k-mesh) to 73 s (24 atoms, 432 k-points) on 16 vCPUs (AMD EPYC), summing to 6.6 min.", "phonopy, phonon spectrum and thermal properties from given force constants (6 atoms): 3 s on 4 vCPUs (AMD EPYC).", "phonopy, phonon density of states from given force constants (6 atoms): 2 s on 4 vCPUs (AMD EPYC).", "phonopy, phonon dispersion from given force constants (6 atoms): 2 s on 4 vCPUs (AMD EPYC).", "Together these used 1.8 vCPU-hours."]}}